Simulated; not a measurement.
{"formula": "K3ReH6", "space_group": "Fm-3m", "property": "magnetic ordering temperature, exchange couplings and magnons", "method": {"name": "r²SCAN fit to collinear orders' energies, with a classical Monte Carlo", "program": "The DFT code and UppASD 6.0.2", "known_error": "On insulators in our tests, it came within a quarter of the measured ordering temperature for 8 of 17, and was mostly too high."}, "notes": ["The couplings are from the energies of collinear orders, with the relaxed crystal held. 10 runs were made, in cells of up to 40 atoms. The k-meshes have 32 to 64 points. The order's distortion, which is averaged out of the structure, is left out of these runs too. It lowers the calculated order, so the model can understate that order's stability and its ordering temperature.", "The Curie–Weiss temperature is much rougher than an ordering temperature, and can have the wrong sign where couplings compete.", "With the same couplings, quantum spins S would have mean-field and Curie–Weiss temperatures (S + 1)/S times as large as these classical ones.", "The values leave out spin–orbit coupling.", "The remaining notes are on the crystal's structure and ground state.", "With spin–orbit coupling a gap in r²SCAN is usually too narrow, so it needn't be nearer the real one than the gap without.", "The magnetic orders were compared without spin–orbit coupling, which is strong on Re, and can change which is lowest.", "r²SCAN can choose the wrong magnetic order, or give one to a crystal that really has none."], "caution": "Some of these results are doubtful; see the notes after them.", "values": {"neel_temperature_K": null}, "structure": {"cell": {"a": 8.545}, "sites": [["K", "4a", 0, 0, 0], ["K", "8c", 0.25, 0.25, 0.25], ["Re", "4b", 0.5, 0.5, 0.5], ["H", "24e", 0.2926, 0, 0]], "relaxed_in": "r²SCAN", "starting_structure": "a calculated one from the Materials Project"}, "ground_state": {"method": "r²SCAN", "program": "dft", "energy_above_hull_meV_per_atom": 160, "magnetic_order": "antiferromagnetic"}, "notes_on_the_results": {"notes": ["Those differ slightly, which adds to the error of any difference between the runs, and can by itself fail a check.", "The fit is too poor for any of the figures below to be given as a value. Such a misfit comes from couplings of more than two spins, from orbitals that are filled differently in different orders, or from longer couplings than could be fitted.", "They are fitted to E = −Σ J e·e over pairs of unit vectors, so a positive J favours parallel spins. There are 2 couplings, out to 8.5 Å, which take in those of longer bonds. Of the couplings, 1 is too small to tell from none, and taken as none. The fit misses the energies by 34 meV per spin, where those energies span 150 meV per spin. The spins are Re 2.0 μB, by the orders' net moments.", "The chief couplings in meV, each with the first atom's number of such neighbours: Re–Re +14.6 (6 at 8.54 Å).", "All of one atom's couplings add up to: Re +87.4 meV.", "In the model this order is stable against every small turn, so no spiral, canting or other order lies lower.", "In a classical Monte Carlo (UppASD) it orders at 247 K, against 338 K in mean field. The order's stiffness depends on distant couplings, which stand in for all longer ones, so the Monte Carlo's figure is rough. The Curie–Weiss temperature is +338 K for these classical spins.", "Magnons, by UppASD's linear spin-wave theory without anisotropy: their band is 175 meV wide, and the long waves depend too much on distant couplings to be settled.", "The remaining notes are on the crystal's structure and ground state.", "In its magnetic order, a distortion strains the crystal by up to 0.5% and shifts atoms by up to 0.02 Å, which is averaged out in the structure that is given.", "Without a U, the gap in r²SCAN of a compound with moments on an open d shell can be several times too narrow."]}, "run_times": {"this_property": ["r²SCAN single point, 3 runs (20 atoms, 64 k-points, spin-polarised): 12 to 15 s each on 4 vCPUs (AMD EPYC), summing to 41 s.", "r²SCAN single point, 4 runs (40 atoms, 36 k-points, spin-polarised): 15 to 23 s each on 16 vCPUs (AMD EPYC), summing to 73 s.", "r²SCAN single point (20 atoms, 64 k-points, spin-polarised): 27 s on 4 vCPUs (AMD EPYC).", "r²SCAN single point, 2 runs (40 atoms, 32 k-points, spin-polarised): 13 to 31 s each on 16 vCPUs (AMD EPYC).", "UppASD, classical Heisenberg Monte Carlo temperature scan with the model's ground state and spin waves (2 spins and 6 couplings per cell, supercells of some thousands of spins): 13 s on 16 vCPUs (Intel Xeon).", "Together these used 39 vCPU-minutes."]}}